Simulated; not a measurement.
{"formula": "Hf2SnSb3", "space_group": "P-4m2", "property": "Mössbauer parameters", "of": {"nucleus": "121Sb"}, "method": {"name": "r²SCAN", "program": "dft", "known_error": "In our tests its isomer shifts missed 16 measured ones by 0.5 mm/s on average, and its quadrupole couplings missed 83 measured ones of various elements, three of them Sb's, by 10% in the median."}, "notes": ["The parameters are for atoms at rest. Velocities are for the γ ray of 37.13 keV. The coupling is eQVzz, for the ground level's tabulated quadrupole moment Q of −543 mb (Stone, IAEA, INDC(NDS)-0833, 2021). A site's number counts its element's sites in the structure's order.", "The isomer shift is against InSb, from the density at the nucleus by a straight line that is fitted to the measured shifts of 16 sites. In our tests that line put InSb itself at +0.47 mm/s, and not at zero. How well it ranks similar crystals hasn't been tested.", "Spin–orbit coupling is left out, which can move the gradients at and beside Hf, Sn and Sb. In our tests it moved some heavy elements' by next to nothing, and Bi's in Bi₂Se₃ by over half.", "The remaining notes are on the crystal's structure and ground state.", "r²SCAN puts grey tin, the reference for Sn, about 0.1 eV per atom too far below white tin, the metal (against the real difference in Mehl et al., arXiv:2010.07168). So a metal's formation energy can be about 0.1 eV too high for each Sn atom, as our fit to measured intermetallics also finds, with a wide scatter. That changes its energy above the hull only where elemental Sn is a competing phase."], "caution": "Some of these results are doubtful; see the notes after them.", "values": {"sites": {"Sb1": {"isomer_shift_mm_per_s": 0.5, "quadrupole_coupling_mm_per_s": 9.7, "Vzz_1e21_V_per_m2": -22.1, "asymmetry": 0, "Vzz_axis": "along c"}, "Sb2": {"isomer_shift_mm_per_s": 0.43, "quadrupole_coupling_mm_per_s": 0.29}}, "mean_isomer_shift_mm_per_s": 0.45}, "structure": {"cell": {"a": 4.063, "c": 8.662}, "sites": [["Hf", "2g", 0, 0.5, 0.2661], ["Sn", "1a", 0, 0, 0], ["Sb", "1b", 0.5, 0.5, 0], ["Sb", "2g", 0, 0.5, 0.6143]], "relaxed_in": "r²SCAN", "starting_structure": "a calculated one, made by putting other elements into a structure from the Materials Project or the Crystallography Open Database and relaxing it with the learned potential PET-OMat"}, "ground_state": {"method": "r²SCAN", "program": "dft", "energy_above_hull_meV_per_atom": 37, "magnetic_order": "none"}, "notes_on_the_results": {"notes": ["At Sb2, a coarser mesh of k-points changes the quadrupole coupling by 0.13 mm/s.", "So its gradient, in 10²¹ V/m², isn't given as a value: Vzz = −0.65 along c (towards a neighbouring Hf) and η = 0.54.", "By Löwdin's projections, Sb1's valence shell holds 1.50 s and 3.41 p electrons, of which the p orbital along the axis of Vzz holds 1.32 electrons, and the two across it 1.04 each on average; Sb2's valence shell holds 1.61 s and 3.54 p electrons, of which the p orbital along the axis of Vzz holds 1.18 electrons, and the two across it 1.18 each on average. These counts move charge from anions to cations, so they compare only between sites with like neighbours, and to about 0.03 electron. In our tests such counts followed large changes of a gradient, but not always those of about 10%. In a few test crystals an s electron was worth about −19 mm/s of shift, and a p electron +1."]}, "run_times": {"this_property": ["r²SCAN single point with electric field gradients (6 atoms, 2,700 k-points): 17 s on 16 vCPUs (AMD EPYC).", "r²SCAN single point with electric field gradients (6 atoms, 1,210 k-points): 29 s on 4 vCPUs (AMD EPYC).", "r²SCAN single point (6 atoms, 576 k-points): 25 s on 4 vCPUs (AMD EPYC).", "Together these used 8.1 vCPU-minutes."]}}